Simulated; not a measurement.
{"formula": "AlB", "space_group": "R3m", "property": "orbital make-up of the electronic states", "method": {"name": "r²SCAN, with Löwdin's projections of the states", "program": "our DFT code", "known_error": "In our tests on 61 crystals, our DFT code and VASP agreed within 0.05 eV on a centre and 1 point on a share nine times in ten, but another choice of orbitals often changes a share by 10 to 60% of itself, and typically moves a centre by 0.1 eV, or by 0.3 for an early metal's d and 0.7 for a metal's p."}, "notes": ["Our DFT code projects the states on free atoms' orbitals, made orthogonal by Löwdin's method, and our own script averages over energy, so counts and shares are approximate.", "A shell's centre is the mean energy of the middle 80% of its filled states, over all its element's atoms, and its marks are the means around their 10% and 90% points. Its count includes its share of the bonds, so a formally empty shell has one too.", "Energies are from the Fermi level, and states are counted down to −17 eV. A shell may have gaps between its marks, so its centre is a mean and needn't be a level. Weight in a distant band can pull a mark far out, and the centre too.", "Densities of states are of both spins, and are converged to about 5%, except beside narrow peaks and in dips. Those at the Fermi level are averaged over about 0.1 eV, so beside a steep edge they take in its tail.", "The rest of the states lies in shells that aren't named, such as most elements' outer s, or in no orbital, as between the atoms."], "structure": {"cell": {"a": 2.997, "c": 17.12}, "sites": [["Al", "3a", 0, 0, 0], ["Al", "3a", 0, 0, 0.4617], ["B", "3a", 0, 0, 0.2232], ["B", "3a", 0, 0, 0.8769]], "relaxed_in": "r²SCAN", "starting_structure": "a calculated one from the Alexandria database"}, "values": {"filled_shells": {"Al 3p": {"electrons_per_atom": 1.8, "centre_eV": -5.15, "lower_mark_eV": -11.4, "upper_mark_eV": -0.9}, "B 2p": {"electrons_per_atom": 2.7, "centre_eV": -5.23, "lower_mark_eV": -10.4, "upper_mark_eV": -1.4}}, "states_at_the_fermi_level_per_eV_per_atom": 0.17, "mean_states_per_eV_per_atom_in_ranges_from_the_fermi_level": {"−1.5 to 0 eV": 0.25, "−0.3 to 0 eV": 0.17, "0 to 0.3 eV": 0.19, "0 to 1.5 eV": 0.21}, "shares_at_the_fermi_level_percent": {"Al 3p": 47, "B 2p": 28, "the rest": 26}, "states_at_the_fermi_level_per_eV_per_atom_of_its_element": {"Al 3p": 0.16, "B 2p": 0.094}}, "ground_state": {"method": "r²SCAN", "program": "our DFT code", "energy_above_hull_meV_per_atom": 97, "magnetic_order": "none"}, "notes_on_the_results": {"notes": ["Within 1.5 eV of the Fermi level the density of states, per eV and atom and averaged over about 0.1 eV, is highest (0.31) at −1.15 eV. Within 1.5 eV of the Fermi level it is lowest (0.17) at −0.05 eV.", "The remaining notes are on the crystal's structure and ground state.", "The crystal's relaxation began in space group Cm with 4 atoms in the primitive cell, and ended within 0.03 Å of the higher symmetry of space group R3m."]}, "run_times": {"this_property": ["Our DFT code, r²SCAN single point with density of states (4 atoms, 14×14×14 k-mesh, 25×25×25 k-mesh for the density of states): 11 s on 16 vCPUs (AMD EPYC)."]}}